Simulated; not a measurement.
{"formula": "Rb2MgThSe4", "space_group": "P2/m", "property": "effective masses", "method": {"name": "r²SCAN+rVV10 without spin–orbit coupling or phonons, as the bare bands' conductivity masses, averaged over each edge's carriers at 300 K", "program": "The DFT code and BoltzTraP2 26.3.1", "known_error": "We have no test on the bands of thorium, whose masses depend strongly on the functional."}, "notes": ["A carrier's mass is the harmonic mean over directions.", "The distance to the next band is the least at one k-point, among the states within 0.1 eV of the edge.", "In reality an actinide's 5f bands are much changed by spin–orbit coupling and by correlation, which are left out, so the figures for any edge that is made of them are only a rough guide.", "The remaining notes are on the crystal's structure and ground state.", "The gap in r²SCAN+rVV10 is typically 20 to 30% too narrow, by our tests."], "structure": {"cell": {"a": 7.162, "b": 4.272, "c": 8.3, "beta": 107.67}, "sites": [["Rb", "1a", 0, 0, 0], ["Rb", "1e", 0.5, 0.5, 0], ["Mg", "1f", 0, 0.5, 0.5], ["Th", "1g", 0.5, 0, 0.5], ["Se", "2m", 0.2237, 0, 0.6905], ["Se", "2n", 0.2604, 0.5, 0.2984]], "relaxed_in": "r²SCAN+rVV10", "starting_structure": "a calculated one from the Alexandria database"}, "values": {"electron_mass_mₑ": 0.8, "electron_masses_by_direction_mₑ": {"along b": 0.52, "along [101]": 0.61, "at 9° from [10−1]": 5.3}, "electron_density_of_states_mass_mₑ": 1.1, "effective_density_of_conduction_states_at_300_K_per_cm3": 2.9e+19, "conduction_bottom_at": "Γ", "distance_to_the_next_conduction_band_eV": 0.81, "hole_mass_mₑ": 1.4, "hole_masses_by_direction_mₑ": {"along a": 0.62, "normal to the ab plane": 3.5, "along b": 4.2}, "hole_density_of_states_mass_mₑ": 2.4, "effective_density_of_valence_states_at_300_K_per_cm3": 9.5e+19, "valence_top_at": "Γ", "distance_to_the_next_valence_band_eV": 0.12}, "ground_state": {"method": "r²SCAN+rVV10", "program": "dft", "energy_above_hull_meV_per_atom": 37, "magnetic_order": "none"}, "run_times": {"this_property": ["r²SCAN+rVV10 single point with band energies, 2 runs (8 atoms, 36 k-points): 11 s (bands at 1 k-point) and 13 s (bands at 64 k-points) on 4 vCPUs (Intel Xeon).", "r²SCAN+rVV10 single point with band energies, 5 runs (8 atoms, 36 k-points): from 7 s (bands at 128 k-points) to 19 s (bands at 320 k-points) on 16 vCPUs (Intel Xeon), summing to 62 s.", "BoltzTraP2, band interpolation and Boltzmann transport (8 atoms, 5 bands, 705 irreducible k-points): 27 s on 4 vCPUs (Intel Xeon).", "Together these used 20 vCPU-minutes."]}}